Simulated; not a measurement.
{"formula": "AcI2Br", "space_group": "Cmcm", "property": "refractive index and optical absorption", "method": {"name": "r²SCAN+rVV10 by independent particles, moved to HSE06's gap, without excitons, local fields, phonons or spin–orbit coupling", "program": "dft", "known_error": "In our tests on 54 crystals with direct gaps over 1.2 eV, it missed the refractive index measured below the gap by 3% on average, while Abbe numbers were about a quarter too high, and absorption near the edge was often only half the measured."}, "notes": ["Local fields would lower the index and the absorption most for light polarised perpendicular to its layers. In our tests on four layered semiconductors, that index less the one within the layers was 0.2 to 0.6 too high, so a large birefringence may be half the real one, and a small one many times too small or of the wrong sign. If p, d or f levels of I form a band edge, spin–orbit coupling mixes them, which can brighten a weak or forbidden transition, though not one that parity forbids, and can shrink the spread between polarisations.", "The onsets share the error of HSE06's gap. In our tests on 150 semiconductors to which it gave 1 to 4 eV, HSE06 missed the measured gap by 0.3 eV on average, and was up to about 1 eV too narrow in ionic ones.", "Coordinates of k are in the reciprocal axes of the conventional cell.", "The remaining notes are on the crystal's structure and ground state.", "The gap of a halide in r²SCAN+rVV10 is typically 25 to 35% too narrow, by our tests.", "With spin–orbit coupling a gap in r²SCAN+rVV10 is usually too narrow, so it needn't be nearer the real one than the gap without."], "caution": "Some of these results are doubtful; see the notes after them.", "structure": {"cell": {"a": 4.514, "b": 13.754, "c": 10.162}, "sites": [["Ac", "4c", 0, 0.2393, 0.25], ["I", "8f", 0, 0.1373, 0.5629], ["Br", "4c", 0, 0.5892, 0.25]], "relaxed_in": "r²SCAN+rVV10", "starting_structure": "a calculated one from the Alexandria database"}, "values": {"refractive_index_at_long_wavelengths": 2.09, "electronic_permittivity": 4.37, "refractive_index_at_589_nm": 2.16, "refractive_index_at_589_nm_by_polarisation": {"along a": 2.17, "along b": 2.09, "along c": 2.21}, "birefringence_at_long_wavelengths": 0.103, "birefringence_at_589_nm": 0.121, "abbe_number": 22, "onset_of_direct_absorption_at_1_per_μm_eV": 4.21, "onset_above_band_gap_eV": 0.53, "onset_of_direct_absorption_at_10_per_μm_eV": 4.71, "direct_absorption_at_589_nm_per_μm": 0, "efficiency_of_an_ideal_solar_cell_0.5_μm_thick_by_direct_absorption_percent": 0.0}, "ground_state": {"method": "r²SCAN+rVV10", "program": "dft", "energy_above_hull_meV_per_atom": 24, "magnetic_order": "none"}, "notes_on_the_results": {"notes": ["Every transition is moved up by 0.52 eV, which makes the least direct gap 3.80 eV, as in HSE06. The band gap in HSE06 is 3.67 eV, and without phonons nothing is absorbed between the two.", "The transition across r²SCAN+rVV10's least direct gap, at the zone-boundary point k = (0, 1, 0), is forbidden or nearly so: its Kane energy 2|p|²/m is under 0.01 eV. The first transition at that point whose mean Kane energy is 1 eV or more lies 0.37 eV higher.", "Direct absorption that is under 1 per μm, but can still matter in a thick piece, begins at the least direct gap of 3.80 eV.", "Some polarisation reaches 1 per μm at 4.16 eV, and at 4.46 eV all of them do, a spread of 0.29 eV. By axis, it is first reached at 4.39 eV along a, 4.46 eV along b and 4.16 eV along c.", "Up to 11 eV, the mean ε₂, smoothed by 0.1 eV, has a peak of 9.9 at 6.5 eV.", "Spin–orbit coupling, which is left out, narrows the least direct gap by 0.21 eV, and may move the onsets by as much."]}, "run_times": {"this_property": ["HSE06 single point with band energies (8 atoms, 24 k-points, bands at 2 k-points): 18 s on 16 vCPUs (AMD EPYC).", "r²SCAN+rVV10 single point with independent-particle optics, 2 runs (8 atoms, 48 k-points): 62 s (1 k-point for the optics, 45 empty bands) and 8.8 min (78 empty bands, k·p interpolation between the k-points) on 4 vCPUs (Intel Xeon).", "Together these used 44 vCPU-minutes."]}}